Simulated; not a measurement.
{"property": "formation energy and charge levels of a defect in a 2D semiconductor or insulator", "host": "monolayer MoS₂ (2H)", "formula": "MoS2", "defect": "an interstitial of Ta inside the layer", "symbol": "Ta_i", "series": ["Interstitials in monolayer MoS₂, with what is put in changing", "Monolayers with Ta as an interstitial, with the host changing"], "method": "Plane-wave PAW DFT in our DFT code, on a free-standing monolayer that repeats only in its plane, with no symmetry and no vibrations. r²SCAN+rVV10 made 85 rough relaxations in a cell of 48 sites at one k-point, from different sites, remade bonds, random moves and net spins, and from the lowest neutral shapes among 120 relaxations in a learned potential. The search had no starts from the learned potential PET-MAD. In 3,051 other cases its starts gave a neutral form over 0.1 eV (4% of a typical gap) below the other first starts' in 1.0%, and such a form of another defect in 2.4%. That test covered only neutral states. r²SCAN+rVV10 relaxed the lowest few at each charge in the main cell of 108 sites at Γ, and HSE06, which has no dispersion here, relaxed the lowest few of those, and each charge's shape at the next. r²SCAN+rVV10 also tried HSE06's lowest. rev-vdW-DF2 relaxed only r²SCAN+rVV10's lowest, or failing that HSE06's. Each of these three functionals has its own lattice, which is held. Forces were brought under 0.025 eV/Å. The charges from −2 to +2 were tried. The screened hybrid is a single point on HSE06's structure. It is r²SCAN with a share of exact exchange that follows the sheet's calculated screening, from 6% at short range to 100% at long range. Spin–orbit coupling is only in the values that name it, which are single points with any moment along the normal. Each listed charge's lowest state in the main cell was tested by our DFT code's search for lower electronic states. A charged cell is corrected to a lone defect by our own form of the dielectric-slab correction (after Komsa and others, Phys. Rev. X 4, 031044), with r²SCAN+rVV10's static polarisabilities and the far atoms' potentials.", "lab_check_and_known_error": "This kind missed its lab check for levels, sites and ionisation energies, and passed it for the type of doping. The levels were measured by tunnelling in Mo and W dichalcogenides on substrates, while these sheets are free, and are themselves uncertain by 0.1 to 0.35 eV. With spin–orbit shifts added, HSE06's one-electron levels missed 21 measured depths by 0.30 eV on average (14% of the gap, against a mark of 10%), mostly by being shallower, and ordered 87% of clearly different pairs rightly. Its charge transition levels missed 12 by 0.29 eV (15%), the screened hybrid's by 0.27 (14%), and both ordered only 55% rightly. HSE06 had the measured type of doping in 24 of 26 cases, and the site, shape or spin in 10 of 14, some of them measured on thicker crystals, and two hosts' ionisation energies missed by 3% on average. Before doubtful measurements were set aside those were 25 of 29, 10 of 15 and, for three hosts, 6%. No formation energy was checked against a measurement. In r²SCAN+rVV10, and mostly in Mo and W dichalcogenides, a cell about twice as large moved formation energies and levels by 0.02 eV on average (under 1% of the mean energy or gap), though a shallow carrier's can move by 0.2. In that functional VASP repeated 49 formation energies to 0.02 eV on average (0.7% of their mean size), and 99 levels to under 0.01 eV (0.3% of the gap). In 59 cases from across this kind, a search with three times the starts found an HSE06 state that was over 0.1 eV lower (4% of a typical gap) at 10 of 195 charges, by up to 0.85 eV, though at none in a Mo or W dichalcogenide.", "definitions": "A defect counts as named while its guests stay near their sites and no other atom leaves its own by most of a bond. Other defects of the same atoms, such as swaps, weren't searched in full. Charge transition levels are thermodynamic, between the lowest shapes and spins found at each charge, and include the weakly screened energy of charging a sheet in vacuum. Of the band gaps, only the screened hybrid's and G₀W₀'s have that energy too, so a level just beyond another method's edge (a negative depth) can be inside a free sheet's gap. The screened hybrid's depths can be a few tenths of an eV too large, as its gap is mostly wider than G₀W₀'s and lacks spin–orbit coupling. A substrate or a dielectric would narrow the gap, and make donors and acceptors shallower. A carrier spreads over the cell if its mean weight on the outer half of the atoms is over 60% of that on all. A charge that is only such a carrier isn't counted, and a method that doesn't hold a charge has no value for its levels. A defect that is positive at mid-gap acts as a donor, and one that is negative as an acceptor, while a neutral one may still be a deep trap. There two charges are given where a level lies within 0.1 eV, and a neutral defect's spread carrier counts as given up. The screening length is 2π times the in-plane polarisability. One-electron levels are Kohn–Sham eigenvalues above that method's valence band, aligned by the far atoms with no charge correction. They're among the ten bands on either side of the last filled one, less those that spread over the cell. Without spin or spin–orbit coupling each holds two electrons. HSE06's solid reservoirs have r²SCAN+rVV10's cells, which are scaled to its own minimum unless they hold layers, chains or molecules. In a limit that is rich in one of the host's elements, the monolayer sets the other's, and no further compound is considered. A method in which the monolayer is unstable against its elements has no such limits. Heights count from the bent sheet, and nearest atoms are in Å from the defect's middle, with z along the normal. Moments are Hirshfeld's. A small v is a vacancy.", "notes": ["In HSE06 and r²SCAN+rVV10 neutral Ta_i is metastable, since the same atoms are lower as another defect, which is described at the end. No barrier between them was calculated, and no other neutral value is of that form.", "In r²SCAN+rVV10 the level to the charge -2 lies well inside the conduction band, and isn't listed."], "host_values": {"lattice_constants_Å": {"HSE06": [3.15], "r²SCAN+rVV10": [3.172], "rev-vdW-DF2": [3.17]}, "bonds_in_HSE06_Å": {"Mo–S": [2.39]}, "band_gap_eV": {"HSE06": 2.22, "screened hybrid": 2.75, "r²SCAN+rVV10": 1.77, "rev-vdW-DF2": 1.73, "r²SCAN+rVV10 with spin–orbit coupling": 1.73, "G₀W₀ from r²SCAN, on HSE06's structure": 2.49}, "valence_band_from_the_vacuum_eV": {"HSE06": -6.38, "screened hybrid": -6.66, "r²SCAN+rVV10": -6.16, "rev-vdW-DF2": -6.16, "r²SCAN+rVV10 with spin–orbit coupling": -6.12}, "static_screening_length_in_r²SCAN+rVV10_Å": 42.2, "formation_energy_eV_per_formula_unit": {"HSE06": -2.92, "r²SCAN+rVV10": -2.78, "rev-vdW-DF2": -2.68}}, "formation_energy_when_neutral_eV": {"caution": "Some of these results are doubtful; see the notes after them.", "from bcc Ta": {"HSE06": 4.49, "r²SCAN+rVV10": 4.42, "rev-vdW-DF2": 4.43}, "notes_on_the_results": {"caution": ["At the charge 0 the same atoms were 1.8 eV lower as another defect, in HSE06, which isn't counted."]}}, "energy_released_as_the_free_neutral_atom_joins_the_sheet_eV": {"HSE06": 3.08, "r²SCAN+rVV10": 3.89, "rev-vdW-DF2": 3.82}, "charge_with_the_Fermi_level_at_mid_gap": {"HSE06": "0", "screened hybrid": "0", "r²SCAN+rVV10": "0", "rev-vdW-DF2": "0"}, "charges_stable_within_the_gap": {"HSE06": [1, 0, -1], "screened hybrid": [1, 0, -1]}, "charge_transition_levels": [{"transition": "(+2/+1)", "caution": "Some of these results are doubtful; see the notes after them.", "from_the_vacuum_eV": {"HSE06": -6.84, "screened hybrid": -6.84, "r²SCAN+rVV10": -6.79, "rev-vdW-DF2": -6.86, "r²SCAN+rVV10 with spin–orbit coupling": -6.79}, "above_the_valence_band_eV": {"HSE06": -0.47, "screened hybrid": -0.18, "r²SCAN+rVV10": -0.63, "rev-vdW-DF2": -0.7, "r²SCAN+rVV10 with spin–orbit coupling": -0.66}, "below_the_conduction_band_eV": {"HSE06": 2.69, "screened hybrid": 2.93, "r²SCAN+rVV10": 2.39, "rev-vdW-DF2": 2.42, "r²SCAN+rVV10 with spin–orbit coupling": 2.39}, "notes_on_the_results": {"caution": ["At the charge +1 the same atoms were 0.3 eV lower as another defect, in HSE06, which isn't counted."]}}, {"transition": "(+1/0)", "caution": "Some of these results are doubtful; see the notes after them.", "from_the_vacuum_eV": {"HSE06": -5.81, "screened hybrid": -5.78, "r²SCAN+rVV10": -5.82, "rev-vdW-DF2": -5.93, "r²SCAN+rVV10 with spin–orbit coupling": -5.81}, "above_the_valence_band_eV": {"HSE06": 0.57, "screened hybrid": 0.88, "r²SCAN+rVV10": 0.34, "rev-vdW-DF2": 0.23, "r²SCAN+rVV10 with spin–orbit coupling": 0.31}, "below_the_conduction_band_eV": {"HSE06": 1.65, "screened hybrid": 1.88, "r²SCAN+rVV10": 1.43, "rev-vdW-DF2": 1.5, "r²SCAN+rVV10 with spin–orbit coupling": 1.42}, "notes_on_the_results": {"caution": ["At the charge +1 the same atoms were 0.3 eV lower as another defect, in HSE06, which isn't counted. At the charge 0 the same atoms were 1.8 eV lower as another defect, in HSE06, which isn't counted."]}}, {"transition": "(0/-1)", "caution": "Some of these results are doubtful; see the notes after them.", "from_the_vacuum_eV": {"HSE06": -4.93, "screened hybrid": -4.91, "r²SCAN+rVV10": -4.96, "rev-vdW-DF2": -5.04, "r²SCAN+rVV10 with spin–orbit coupling": -4.95}, "above_the_valence_band_eV": {"HSE06": 1.45, "screened hybrid": 1.75, "r²SCAN+rVV10": 1.21, "rev-vdW-DF2": 1.12, "r²SCAN+rVV10 with spin–orbit coupling": 1.18}, "below_the_conduction_band_eV": {"HSE06": 0.77, "screened hybrid": 1.0, "r²SCAN+rVV10": 0.56, "rev-vdW-DF2": 0.61, "r²SCAN+rVV10 with spin–orbit coupling": 0.55}, "notes_on_the_results": {"caution": ["At the charge 0 the same atoms were 1.8 eV lower as another defect, in HSE06, which isn't counted."]}}], "agreement_of_the_methods": "HSE06, r²SCAN+rVV10 and rev-vdW-DF2 agree on the sign of the formation energy from the elements, and span 0.07 eV, or 2% of the largest. HSE06, screened hybrid, r²SCAN+rVV10 and rev-vdW-DF2 agree on its charge at mid-gap. From the vacuum, the 4 functionals' (+2/+1) levels span 0.07 eV, or 3% of HSE06's gap. From the vacuum, the 4 functionals' (+1/0) levels span 0.15 eV, or 7% of HSE06's gap. From the vacuum, the 4 functionals' (0/-1) levels span 0.13 eV, or 6% of HSE06's gap.", "states": [{"charge": 2, "method": "HSE06", "net_spin_μB": 3, "structure": "One Mo lies 1.17 Å along the normal from a site of Mo, with 3 S at 2.25 Å, 1 Ta at 2.44 Å and 6 Mo at 3.42 Å. From it, that site's other neighbours are 3 S at 3.71 Å. One Ta lies 1.27 Å along the normal from a site of Mo, with 3 S at 2.29 Å and 7 Mo at 2.44 and 3.46 (×6) Å.", "largest_moments_μB": ["Mo 0.99", "Mo 0.26", "Mo 0.26", "Mo 0.26", "Mo 0.26", "Mo 0.26", "Mo 0.26"], "Bader_charges_e": ["Mo +0.85", "Ta +1.62"], "one_electron_levels_in_the_gap_eV": {"HSE06": ["0.05: up, filled, 59% on Mo, 37% on S", "1.80 (×2): up, empty, 46% on Mo, 31% on S, 23% on Ta", "2.00: up, empty, 79% on Mo, 21% on S", "0.81: down, empty, 59% on Mo, 37% on S", "1.05 (×2): down, empty, 58% on Mo, 26% on S, 16% on Ta"], "r²SCAN+rVV10 with spin–orbit coupling": ["0.03 (×2): filled", "0.44: empty", "0.57 (×2): empty", "1.31 (×2): empty", "1.51: empty", "1.70 (×2): empty"]}, "charge_correction_eV": 3.12, "nearest_atoms": ["Mo 0.00 0.00 -1.14", "Ta 0.00 0.00 1.30", "S 0.00 2.18 -1.70", "S 1.89 -1.09 -1.70", "S -1.89 -1.09 -1.70", "S 0.00 2.23 1.83", "S 1.93 -1.12 1.83", "S -1.93 -1.12 1.83", "Mo 3.22 -0.02 0.03", "Mo 1.59 2.80 0.03", "Mo -3.22 -0.02 0.03", "Mo -1.63 -2.78 0.03", "Mo -1.59 2.80 0.03", "Mo 1.63 -2.78 0.03", "S 3.16 1.83 -1.50", "S 0.00 -3.65 -1.50", "S -3.17 1.83 -1.50", "S 3.18 1.83 1.55", "S 0.00 -3.67 1.55", "S -3.18 1.84 1.55"], "next_states_found": [{"higher_by_eV": {"HSE06": 0.11}, "net_spin_μB": 1, "structure": "One Mo lies 1.16 Å along the normal from a site of Mo, with 3 S at 2.25 Å, 1 Ta at 2.45 Å and 6 Mo at 3.42 Å. From it, that site's other neighbours are 3 S at 3.70 Å. One Ta lies 1.29 Å along the normal from a site of Mo, with 3 S at 2.29 Å and 7 Mo at 2.45 and 3.46 (×6) Å."}]}, {"charge": 1, "method": "HSE06", "net_spin_μB": 2, "structure": "One Mo lies 1.18 Å along the normal from a site of Mo, with 3 S at 2.25 Å, 1 Ta at 2.43 Å and 6 Mo at 3.41 Å. From it, that site's other neighbours are 3 S at 3.74 Å. One Ta lies 1.26 Å along the normal from a site of Mo, with 3 S at 2.29 Å and 7 Mo at 2.43 and 3.44 (×6) Å.", "largest_moments_μB": ["Mo 1.01", "Mo 0.11", "Mo 0.11", "Mo 0.11", "Mo 0.11", "Mo 0.11", "Mo 0.11"], "Bader_charges_e": ["Mo +0.88", "Ta +1.64"], "one_electron_levels_in_the_gap_eV": {"HSE06": ["0.16 (×2): up, filled, 71% on Mo, 27% on S", "0.30: up, filled, 59% on Mo, 38% on S", "2.05 (×2): up, empty, 47% on Mo, 31% on S, 22% on Ta", "0.40: down, filled, 58% on Mo, 37% on S", "1.21 (×2): down, empty, 58% on Mo, 27% on S, 16% on Ta"], "r²SCAN+rVV10 with spin–orbit coupling": ["0.11: filled", "0.18: filled", "0.28: filled", "0.37: filled", "0.74 (×2): empty", "1.54 (×2): empty"]}, "charge_correction_eV": 0.8, "nearest_atoms": ["Mo 0.00 0.00 -1.14", "Ta 0.00 0.00 1.29", "S 0.00 2.17 -1.74", "S 1.88 -1.09 -1.74", "S -1.88 -1.08 -1.74", "S 0.00 2.22 1.86", "S 1.92 -1.11 1.86", "S -1.92 -1.11 1.86", "Mo -1.59 2.78 0.03", "Mo 1.59 2.78 0.03", "Mo -3.20 -0.01 0.03", "Mo -1.61 -2.77 0.03", "Mo 1.61 -2.77 0.03", "Mo 3.20 -0.01 0.03", "S 3.16 1.83 -1.50", "S 0.00 -3.65 -1.50", "S -3.16 1.83 -1.50", "S 3.17 1.83 1.55", "S 0.00 -3.67 1.55", "S -3.18 1.83 1.55"]}, {"charge": 0, "method": "HSE06", "net_spin_μB": 1, "structure": "One Mo lies 1.13 Å along the normal and 0.07 Å sideways from a site of Mo, with 3 S at 2.26 Å, 1 Ta at 2.36 Å and 6 Mo at 3.35 (×2), 3.42 (×3) and 3.44 Å. From it, that site's other neighbours are 3 S at 3.68 and 3.71 (×2) Å. One Ta lies 1.23 Å along the normal and 0.08 Å sideways from a site of Mo, with 3 S at 2.31 Å and 7 Mo at 2.36, 3.38 (×2), 3.46 (×2) and 3.48 (×2) Å.", "largest_moments_μB": ["Mo 0.54", "Mo 0.15", "Mo 0.15"], "Bader_charges_e": ["Mo +0.81", "Ta +1.57"], "one_electron_levels_in_the_gap_eV": {"HSE06": ["0.39: up, filled, 69% on Mo, 27% on S", "0.49: up, filled, 67% on Mo, 27% on S, 7% on Ta", "0.53: up, filled, 59% on Mo, 38% on S", "0.57: down, filled, 58% on Mo, 38% on S", "0.62: down, filled, 63% on Mo, 27% on S, 10% on Ta", "1.38: down, empty, 60% on Mo, 26% on S, 14% on Ta"], "r²SCAN+rVV10 with spin–orbit coupling": ["0.37: filled", "0.46: filled", "0.50: filled", "0.54: filled", "0.58: filled", "0.88: empty"]}, "nearest_atoms": ["Mo 0.00 0.00 -1.09", "Ta 0.00 0.00 1.26", "S -0.09 2.16 -1.74", "S 1.83 -1.15 -1.74", "S -1.89 -1.09 -1.72", "S -0.09 2.23 1.87", "S 1.89 -1.19 1.87", "S -1.94 -1.12 1.83", "Mo -1.66 -2.80 0.03", "Mo -3.25 -0.03 0.03", "Mo 1.47 2.79 0.03", "Mo 3.14 -0.12 0.03", "Mo -1.67 2.77 0.03", "Mo 1.56 -2.83 0.03", "S 3.06 1.77 1.53", "S 3.05 1.76 -1.47"]}, {"charge": -1, "method": "HSE06", "net_spin_μB": 0, "structure": "One Mo lies 1.10 Å along the normal from a site of Mo, with 3 S at 2.27 Å, 1 Ta at 2.29 Å and 6 Mo at 3.40 Å. From it, that site's other neighbours are 3 S at 3.67 Å. One Ta lies 1.20 Å along the normal from a site of Mo, with 7 Mo at 2.29 and 3.44 (×6) Å and 3 S at 2.32 Å.", "Bader_charges_e": ["Mo +0.74", "Ta +1.49"], "one_electron_levels_in_the_gap_eV": {"HSE06": ["0.75: filled, 58% on Mo, 39% on S", "0.79 (×2): filled, 64% on Mo, 26% on S, 10% on Ta"], "r²SCAN+rVV10 with spin–orbit coupling": ["0.72 (×4): filled", "0.75 (×2): filled"]}, "charge_correction_eV": 0.74, "nearest_atoms": ["Mo 0.00 0.00 -1.06", "Ta 0.00 0.00 1.23", "S 0.00 2.17 -1.72", "S 1.88 -1.09 -1.72", "S -1.88 -1.09 -1.72", "S 1.94 -1.12 1.84", "S 0.00 2.24 1.84", "S -1.94 -1.12 1.84", "Mo -3.22 -0.05 0.03", "Mo -1.65 -2.77 0.03", "Mo 3.22 -0.05 0.03", "Mo 1.56 2.81 0.03", "Mo -1.57 2.81 0.03", "Mo 1.65 -2.77 0.03", "S 3.14 1.81 -1.49", "S 3.15 1.82 1.54", "S 0.00 -3.63 -1.49", "S -3.14 1.81 -1.49", "S 0.00 -3.64 1.54", "S -3.16 1.82 1.54"]}], "lowest_neutral_shapes_of_the_search": [{"method": "r²SCAN+rVV10, roughly, in the small cell", "above_the_lowest_eV": 0.0, "net_spin_μB": 1, "structure": "One Mo lies 1.15 Å along the normal and 0.05 Å sideways from a site of Mo, with 3 S at 2.26 Å, 1 Ta at 2.37 Å and 6 Mo at 3.38 (×2) and 3.43 (×4) Å. From it, that site's other neighbours are 3 S at 3.70 and 3.72 (×2) Å. One Ta lies 1.22 Å along the normal and 0.06 Å sideways from a site of Mo, with 3 S at 2.30 Å and 7 Mo at 2.37, 3.40 (×2) and 3.46 (×4) Å."}, {"method": "r²SCAN+rVV10, roughly, in the small cell", "above_the_lowest_eV": 1.27, "net_spin_μB": 1, "structure": "One Mo lies 1.07 Å along the normal and 0.86 Å sideways from a site of Mo, with 5 S at 2.25, 2.30, 2.43 and 2.77 (×2) Å, 1 Ta at 2.52 Å and 4 Mo at 2.79 (×2), 3.48 and 3.57 Å. From it, that site's other neighbours are 2 S at 3.56 and 4.49 Å. One Ta lies 1.00 Å along the normal and 0.68 Å sideways from a site of Mo, with 5 S at 2.31 (×2), 2.40, 2.53 and 2.97 Å and 5 Mo at 2.52, 2.85, 2.94, 3.39 and 3.58 Å. The sheet bends by 0.2 Å across the cell."}, {"method": "r²SCAN+rVV10, roughly, in the small cell", "above_the_lowest_eV": 2.44, "net_spin_μB": 1, "structure": "One Mo lies in the sheet's middle plane, in a hollow, with 6 S at 2.36 (×2), 2.46 (×2) and 2.53 (×2) Å, 3 Mo at 2.40, 2.45 and 3.54 Å and 1 Ta at 2.57 Å. One Ta lies 1.37 Å sideways from a site of Mo, with 6 S at 2.36 (×2), 2.53 (×2) and 2.65 (×2) Å and 5 Mo at 2.44, 2.55, 2.57, 3.38 and 3.83 Å. From it, that site's other neighbours are 2 S at 3.70 Å. Of the host's atoms, these have drawn together: Mo–Mo from 3.17 to 2.82 Å."}], "the_same_neutral_atoms_as_another_defect": {"lower_by_eV": {"HSE06": 1.8, "r²SCAN+rVV10": 1.66}, "method": "HSE06", "net_spin_μB": 1, "structure": "One Mo lies 0.46 Å outwards and 0.89 Å sideways from a site of S, with 3 S at 2.11 and 2.44 (×2) Å, 3 Mo at 2.62, 3.29 and 3.40 Å and 1 Ta at 2.69 Å. One S lies 2.02 Å outwards and 0.53 Å sideways from a site of S, with 1 Mo at 2.11 Å. One Ta lies 0.11 Å along the normal and 0.05 Å sideways from a site of Mo, with 5 S at 2.41 (×3), 2.44 and 2.54 Å and 7 Mo at 2.69, 3.08, 3.13, 3.16 (×2), 3.22 and 3.25 Å. Those two sites are 2.39 Å apart."}, "run_times": ["r²SCAN+rVV10 single point in our DFT code (48 atoms): 16 s on 4 vCPUs (AMD EPYC).", "r²SCAN+rVV10 rough relaxations of the search, up to eight in turn, in our DFT code, 18 runs (49 atoms): 73 to 2,109 s each on 4 vCPUs (AMD EPYC, AMD EPYC 9755).", "relaxations with a learned potential, and not DFT (49 atoms): 13 s on one shared H100.", "r²SCAN+rVV10 single point in our DFT code, 6 runs (108 to 109 atoms): 25 to 129 s each on 16 vCPUs (AMD EPYC, AMD EPYC 9755, Intel Xeon 6975P-C).", "r²SCAN+rVV10 relaxation in our DFT code, 9 runs (109 atoms): 89 to 323 s each on 16 vCPUs (AMD EPYC 9755).", "HSE06 single point in our DFT code (108 atoms): 13 s on one H200.", "HSE06 relaxation in our DFT code, 8 runs (109 atoms): 15 to 25 s each on one H100.", "r²SCAN+rVV10 search for a lower electronic state in our DFT code, 6 runs (109 atoms): 373 to 629 s each on 16 vCPUs (AMD EPYC 9755, Intel Xeon 6975P-C).", "HSE06 search for a lower electronic state in our DFT code, 5 runs (109 atoms): 31 to 58 s each on one H100.", "screened hybrid single point in our DFT code (108 atoms): 22 s on one H200.", "screened hybrid single point with a search for a lower electronic state in our DFT code, 4 runs (109 atoms): 43 to 94 s each on one H100.", "rev-vdW-DF2 single point in our DFT code (108 atoms): 21 s on 16 vCPUs (AMD EPYC).", "rev-vdW-DF2 relaxation with a search for a lower electronic state in our DFT code, 4 runs (109 atoms): 97 to 309 s each on 16 vCPUs (AMD EPYC 9755).", "r²SCAN+rVV10 spin–orbit single point in our DFT code (108 atoms): 10 s on one H200.", "r²SCAN+rVV10 spin–orbit single point with a search for a lower electronic state in our DFT code, 4 runs (109 atoms): 19 to 37 s each on one H100."]}